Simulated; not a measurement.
{"formula": "NbCoNiB2", "space_group": "I-4m2", "property": "plasma frequency and Fermi velocity", "method": {"name": "r²SCAN", "program": "The DFT code and BoltzTraP2 26.3.1", "known_error": "In our tests on 28 metals, its plasma frequencies missed the measured ones by 13% in the median and were mostly too high, most of all in the magnets Fe and FeSn, at 1.7 and 2.6 times the measured."}, "notes": ["BoltzTraP2 interpolated the bands from 387 irreducible k-points. The sums over the Fermi surface are at 300 K, without spin–orbit coupling. The plasma frequency is Drude's, unscreened. All electrons are taken to have one mean free path λ, which isn't calculated. Correlations that make electrons heavier are left out.", "The remaining notes are on the crystal's structure and ground state.", "r²SCAN puts the magnetic metals Cr, Fe and Co too low in energy beside many of their compounds, so one that has been made can seem unstable, most of all where that element is among its competing phases."], "values": {"plasma_frequency_eV": 5.36, "rms_fermi_velocity_1e5_m_per_s": 5.06, "resistivity_times_mean_free_path_1e-16_ohm_m2": 8.97, "lowest_plasma_frequency_eV": 4.49, "highest_plasma_frequency_eV": 6.78, "resistivity_times_mean_free_path_along_best_axis_1e-16_ohm_m2": 5.83, "resistivity_times_mean_free_path_along_worst_axis_1e-16_ohm_m2": 12.3}, "structure": {"cell": {"a": 3.333, "c": 8.621}, "sites": [["Nb", "2a", 0, 0, 0], ["Co", "2c", 0, 0.5, 0.25], ["Ni", "2d", 0, 0.5, 0.75], ["B", "4e", 0, 0, 0.3951]], "relaxed_in": "r²SCAN", "starting_structure": "a calculated one from the Open Quantum Materials Database"}, "ground_state": {"method": "r²SCAN", "program": "dft", "energy_above_hull_meV_per_atom": 18, "magnetic_order": "none"}, "notes_on_the_results": {"notes": ["The plasma frequency is 4.49 eV in the ab plane and 6.78 along c, with a root mean square of 5.36. On their own k-mesh, these sums have 0.41 states per eV and atom at the Fermi level.", "The resistivity times λ is 12.3 × 10⁻¹⁶ Ω m² in the ab plane and 5.83 along c, with a harmonic mean of 8.97."]}, "run_times": {"this_property": ["r²SCAN single point with band energies, 3 runs (5 atoms, 864 k-points): from 10 s (bands at 153 k-points) to 15 s (bands at 387 k-points) on 4 vCPUs (AMD EPYC), summing to 39 s.", "BoltzTraP2, band interpolation and Boltzmann transport, 2 runs (5 atoms, 5 bands): 6 s (153 irreducible k-points) and 7 s (387 irreducible k-points) on 4 vCPUs (AMD EPYC).", "Together these used 3.5 vCPU-minutes."]}}